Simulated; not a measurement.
{"formula": "BaAg2O4", "space_group": "I4_1/a", "property": "phonon spectrum", "method": {"name": "harmonic phonons by finite displacements in r²SCAN", "program": "The DFT code for the forces and phonopy 4.13 for the interpolation, with our own scripts for the force constants and sums", "known_error": "In our tests of r²SCAN on insulators without moments, the highest optical frequency at Γ, without any longitudinal shift, was typically 1.3% from the measured one (91 crystals) and the entropy at 298 K 1.2% (62), with nine in ten within about 6 and 4%, but one soft polar mode was 30% too low."}, "notes": ["The force constants are from frozen waves at 4 distinct wavevectors, on a superlattice that is at least 12 Å across.", "The LO–TO splitting is from Born charges and ε∞ found by perturbation theory with r²SCAN.", "The optical frequencies at Γ are without the shift of the longitudinal modes.", "The sums over the modes are given whether or not the crystal survives to each temperature, and leave out anharmonicity and thermal expansion.", "An instability between the calculated wavevectors could be missed, as could a weak one to a uniform strain.", "The Debye temperature is that of a Debye spectrum with the same mean frequency, and can lie far from the usual one, which rests on the sound waves.", "The dispersion's lines are in the reciprocal axes of the conventional cell, and run from Γ up to the wave that doubles the primitive cell. A point with * is interpolated, which is least sure for the lowest branches, and can make a real mode imaginary. At ζ = 0 the longitudinal modes have their shift for that direction.", "Wavevectors q are in the reciprocal axes of the conventional cell.", "The remaining notes are on the crystal's structure and ground state.", "In our tests on oxides and fluorides of Cu or Ag that is beyond divalent, the gap in r²SCAN was typically 45 to 65% narrower than HSE06's, which may itself be too wide."], "structure": {"origin_choice": 2, "cell": {"a": 6.41, "c": 10.29}, "sites": [["Ag", "8c", 0, 0, 0], ["Ba", "4b", 0, 0.25, 0.625], ["O", "16f", 0.1413, 0.0159, 0.8267]], "relaxed_in": "r²SCAN", "starting_structure": "a calculated one from the Open Quantum Materials Database"}, "values": {"has_imaginary_modes": false, "highest_frequency_cm-1": 636, "optical_frequencies_at_gamma_cm-1": [102, 108, 108, 109, 109, 119, 122, 135, 139, 140, 140, 156, 186, 217, 217, 223, 223, 251, 283, 289, 289, 313, 321, 404, 413, 413, 458, 498, 510, 510, 533, 533, 548, 548, 569, 582, 588, 588, 594], "highest_longitudinal_frequency_at_gamma_cm-1": 636, "frequencies_at_zone_boundary_cm-1": {"q = (1/2, 0, 1/2)": [53, 70, 74, 75, 75, 103, 112, 120, 120, 125, 130, 133, 140, 143, 157, 171, 200, 207, 242, 245, 265, 268, 286, 291, 300, 303, 419, 426, 452, 458, 471, 474, 511, 531, 537, 557, 564, 583, 584, 590, 595, 606], "q = (0, 0, 1)": [57, 57, 86, 86, 97, 97, 102, 102, 113, 113, 138, 138, 143, 143, 171, 171, 189, 189, 254, 254, 262, 262, 286, 286, 288, 288, 446, 446, 456, 456, 470, 470, 490, 490, 558, 558, 571, 571, 597, 597, 606, 606], "q = (1/2, 1/2, 0)": [66, 66, 75, 75, 91, 91, 106, 106, 126, 126, 134, 134, 142, 142, 158, 158, 213, 213, 244, 244, 260, 260, 292, 292, 301, 301, 414, 414, 458, 458, 471, 471, 528, 528, 542, 542, 577, 577, 591, 591, 595, 595]}, "dispersion_cm-1": {"(ζ, 0, 0)": {"ζ = 0": [0, 0, 0, 102, 108, 108, 109, 119, 122, 124, 135, 139, 140, 141, 156, 186, 217, 220, 223, 223, 251, 283, 289, 299, 313, 321, 404, 413, 413, 458, 498, 510, 524, 533, 533, 548, 548, 569, 582, 588, 594, 625], "ζ = 1/2*": [49, 56, 71, 84, 88, 101, 105, 117, 122, 123, 126, 126, 142, 145, 156, 186, 200, 222, 226, 244, 261, 265, 289, 296, 301, 305, 418, 426, 438, 442, 487, 497, 510, 522, 544, 555, 562, 577, 587, 588, 595, 609], "ζ = 1": [57, 57, 86, 86, 97, 97, 102, 102, 113, 113, 138, 138, 143, 143, 171, 171, 189, 189, 254, 254, 262, 262, 286, 286, 288, 288, 446, 446, 456, 456, 470, 470, 490, 490, 558, 558, 571, 571, 597, 597, 606, 606]}, "(ζ, ζ, 0)": {"ζ = 0": [0, 0, 0, 102, 108, 108, 109, 119, 122, 124, 135, 139, 140, 141, 156, 186, 217, 220, 223, 223, 251, 283, 289, 299, 313, 321, 404, 413, 413, 458, 498, 510, 524, 533, 533, 548, 548, 569, 582, 588, 594, 625], "ζ = 1/4*": [38, 42, 75, 82, 95, 98, 104, 116, 121, 126, 133, 136, 139, 140, 155, 187, 203, 225, 226, 234, 257, 273, 286, 303, 303, 313, 409, 413, 434, 448, 489, 502, 524, 527, 538, 545, 563, 573, 582, 589, 594, 614], "ζ = 1/2": [66, 66, 75, 75, 91, 91, 106, 106, 126, 126, 134, 134, 142, 142, 158, 158, 213, 213, 244, 244, 260, 260, 292, 292, 301, 301, 414, 414, 458, 458, 471, 471, 528, 528, 542, 542, 577, 577, 591, 591, 595, 595]}, "(0, 0, ζ)": {"ζ = 0": [0, 0, 0, 108, 108, 109, 109, 110, 119, 122, 137, 139, 140, 140, 156, 186, 217, 217, 223, 223, 251, 283, 289, 289, 319, 321, 404, 413, 413, 458, 498, 510, 510, 533, 534, 548, 548, 569, 588, 588, 594, 636], "ζ = 1/2*": [35, 35, 86, 98, 98, 108, 112, 117, 118, 118, 127, 127, 133, 139, 140, 198, 198, 215, 241, 241, 250, 271, 287, 287, 300, 307, 425, 425, 436, 456, 482, 494, 494, 518, 552, 553, 553, 580, 590, 592, 592, 625], "ζ = 1": [57, 57, 86, 86, 97, 97, 102, 102, 113, 113, 138, 138, 143, 143, 171, 171, 189, 189, 254, 254, 262, 262, 286, 286, 288, 288, 446, 446, 456, 456, 470, 470, 490, 490, 558, 558, 571, 571, 597, 597, 606, 606]}}, "density_of_states": {"bin_width_cm-1": 40, "percent_of_modes": [1, 7, 12, 16, 4, 6, 7, 10, 0, 0, 6, 6, 5, 7, 12, 2]}, "mean_frequency_cm-1": 304, "mean_frequency_by_element_cm-1": {"Ag": 197, "Ba": 103, "O": 408}, "debye_temperature_of_the_mean_frequency_K": 583, "widest_gap_cm-1": 83, "branch_groups": [{"branches": 26, "range_cm-1": [0, 321], "kinetic_energy_percent": {"Ag": 41, "O": 36, "Ba": 23}}, {"branches": 16, "range_cm-1": [404, 636], "kinetic_energy_percent": {"O": 91}}], "zero_point_energy_meV_per_atom": 56.5, "vibrational_free_energy_meV_per_atom": {"50 K": 56, "100 K": 54, "200 K": 41, "298 K": 20, "600 K": -81, "1000 K": -272}, "vibrational_entropy_J_per_K_mol_atoms": {"50 K": 2.3, "100 K": 7.4, "200 K": 16.6, "298 K": 24.0, "600 K": 39.5, "1000 K": 51.8}, "isochoric_heat_capacity_J_per_K_mol_atoms": {"50 K": 4.7, "100 K": 10.1, "200 K": 16.8, "298 K": 20.2, "600 K": 23.5, "1000 K": 24.4}, "isochoric_specific_heat_at_298_K_J_per_g_K": 0.339, "mean_on_site_force_constant_N_per_m": {"Ag": 374, "Ba": 99, "O": 179}, "rms_displacement_along_one_axis_at_298_K_Å": {"Ag": 0.077, "Ba": 0.091, "O": 0.097}, "rms_displacement_along_one_axis_at_0_K_Å": {"Ag": 0.034, "Ba": 0.037, "O": 0.058}, "rms_displacement_by_axis_at_298_K_Å": {"Ag": {"c": 0.065, "perpendicular to c": 0.082}, "Ba": {"c": 0.085, "perpendicular to c": 0.093}, "O": {"c": 0.082, "perpendicular to c": 0.104}}}, "ground_state": {"method": "r²SCAN", "program": "dft", "energy_above_hull_meV_per_atom": 0, "magnetic_order": "none"}, "notes_on_the_results": {"notes": ["The zone's boundary is listed only where a wave doubles the cell. The softest mode there has 60% of its kinetic energy on Ba, 24% on Ag and 15% on O, and moves the atoms mostly perpendicular to c."]}, "run_times": {"this_property": ["r²SCAN single point (14 atoms, 128 k-points): 15 s on 4 vCPUs (AMD EPYC).", "r²SCAN single point, 55 runs: from 11 s (14 atoms, 128 k-points) to 41 s (28 atoms, 64 k-points) on 16 vCPUs, summing to 20 min.", "r²SCAN DFPT permittivity and Born charges with their ground state (14 atoms, 5×5×5 k-mesh, further k-points of its own for the field's response): 12 s on 16 vCPUs (AMD EPYC).", "phonopy, phonon spectrum and thermal properties from given force constants (14 atoms): 5 s on 4 vCPUs (AMD EPYC).", "phonopy, phonon density of states from given force constants (14 atoms): 3 s on 4 vCPUs (AMD EPYC).", "phonopy, phonon dispersion from given force constants (14 atoms): 2 s on 4 vCPUs (AMD EPYC).", "Together these used 5.4 vCPU-hours."]}}